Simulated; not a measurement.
{"formula": "BaMo2O4(PO4)2", "space_group": "P2_1/c", "property": "Seebeck coefficient against doping and temperature", "of": {"carriers": "holes"}, "method": {"name": "Boltzmann equation at a constant relaxation time, on HSE06's bands with spin–orbit coupling, as our own script fitted them to its levels and r²SCAN's", "program": "The DFT code and BoltzTraP2 26.3.1", "known_error": "In our only tests with gaps over 1 eV in r²SCAN, on three oxides and TiCoSb, whose gaps reach 2.2 eV, it fell short of all 14 measured coefficients, typically by a third. Our checks add no k-points between the lines that a note describes, so a value can occasionally be off by several times what they show, above all where many bands cross near an edge, as in a supercell."}, "notes": ["Each mass is that of one parabolic band with as many holes and the same conductivity or Seebeck coefficient.", "The values without an axis are for grains of all orientations side by side. In so low a symmetry the axes are the conductivity's principal ones, which are found anew at each doping and temperature.", "While one sign of carrier conducts, the coefficient depends on how the relaxation time changes with energy, and not on its length. The second set of values has scattering in proportion to the density of states, which in doped crystals missed measurements by more, nearly always falling short, and sometimes had the wrong sign.", "Doping only moves the Fermi level in the static crystal's bands, which is crude at 10²¹ per cm³. Phonon drag and polarons are left out, and whether the crystal can be so doped or so heated isn't calculated.", "The remaining notes are on the crystal's structure and ground state.", "In a wide-gap oxide of Ti, V, Nb, Ta, Mo or W, the gap in r²SCAN is typically 0 to 15% below the measured edge of absorption, by our tests."], "caution": "Some of these results are doubtful; see the notes after them.", "values": {"net_doping_per_cm3": [1e+18, 1e+19, 1e+20, 1e+21], "seebeck_coefficient_microvolt_per_K": {"300 K": [772, 574, 375, 176], "600 K": [817, 618, 420, 220], "900 K": [845, 646, 448, 249]}, "seebeck_coefficient_with_scattering_by_density_of_states_microvolt_per_K": {"300 K": [763, 565, 367, 172], "600 K": [818, 620, 421, 222], "900 K": [843, 645, 446, 247]}, "seebeck_coefficient_by_axis_microvolt_per_K": {"best conducting": {"300 K": [779, 580, 382, 183], "600 K": [821, 622, 424, 223], "900 K": [844, 646, 447, 247]}, "second": {"300 K": [746, 548, 349, 148], "600 K": [800, 602, 403, 205], "900 K": [836, 638, 440, 242]}, "third": {"300 K": [834, 636, 436, 223], "600 K": [838, 639, 440, 236], "900 K": [871, 673, 474, 275]}}, "conductivity_over_relaxation_time_1e18_per_ohm_m_s": {"300 K": [0.0031, 0.031, 0.31, 2.9], "600 K": [0.0024, 0.024, 0.23, 2.2], "900 K": [0.0019, 0.019, 0.19, 1.8]}, "conductivity_over_relaxation_time_by_axis_1e18_per_ohm_m_s": {"best conducting": {"300 K": [0.0058, 0.058, 0.57, 5.5], "600 K": [0.0046, 0.046, 0.45, 4.3], "900 K": [0.0037, 0.037, 0.37, 3.5]}, "second": {"300 K": [0.0029, 0.029, 0.29, 2.5], "600 K": [0.0019, 0.019, 0.18, 1.7], "900 K": [0.0014, 0.014, 0.14, 1.3]}, "third": {"300 K": [0.00062, 0.0062, 0.063, 0.71], "600 K": [0.00063, 0.0063, 0.063, 0.63], "900 K": [0.00056, 0.0056, 0.056, 0.55]}}, "fermi_level_below_the_valence_band_top_eV": {"300 K": [-0.18, -0.12, -0.06, 0.0], "600 K": [-0.41, -0.29, -0.17, -0.04], "900 K": [-0.65, -0.47, -0.29, -0.1]}, "conductivity_mass_in_electron_masses": {"300 K": [9.1, 9.1, 9.1, 9.7], "600 K": [12, 12, 12, 13], "900 K": [15, 15, 15, 16]}, "seebeck_mass_in_electron_masses": {"300 K": [8.7, 8.7, 8.6, 7.8], "600 K": [6.1, 6.1, 6.1, 5.7], "900 K": [5.1, 5.1, 5.0, 4.8]}, "highest_power_factor_over_relaxation_time_1e10_W_per_m_K2_s": {"300 K": 9.1, "600 K": 11, "900 K": 11}, "doping_at_that_power_factor_per_cm3": {"300 K": 9e+20, "600 K": 1e+21, "900 K": 1e+21}, "seebeck_coefficient_at_that_power_factor_microvolt_per_K": {"300 K": 186, "600 K": 220, "900 K": 249}, "gap_of_these_bands_eV": 4.48}, "structure": {"cell": {"a": 6.396, "b": 7.174, "c": 10.045, "beta": 95.04}, "sites": [["Ba", "2a", 0, 0, 0], ["Mo", "4e", 0.273, 0.0324, 0.6745], ["P", "4e", 0.2356, 0.0554, 0.344], ["O", "4e", 0.0437, 0.5745, 0.8156], ["O", "4e", 0.2197, 0.1644, 0.4731], ["O", "4e", 0.231, 0.6808, 0.1016], ["O", "4e", 0.2499, 0.1784, 0.2203], ["O", "4e", 0.3155, 0.5226, 0.3394], ["O", "4e", 0.4335, 0.5709, 0.857]], "relaxed_in": "r²SCAN", "starting_structure": "a measured one from the Crystallography Open Database"}, "ground_state": {"method": "r²SCAN", "program": "dft", "energy_above_hull_meV_per_atom": 0, "magnetic_order": "none"}, "notes_on_the_results": {"notes": ["The holes are so heavy that they may hop rather than move in bands, which the calculation assumes.", "The bands are r²SCAN's, corrected by a fit to HSE06's own levels at 36 k-points. Near the edges the fit misses a point that is left out of it by about 3 meV, on average.", "The bands have a gap of 4.48 eV, against a gap of 3.29 eV in r²SCAN with spin–orbit coupling.", "Within 0.3 eV of their top, the valence bands have maxima at the zone-boundary point k = (0, 0.5, 0.5) (one valley), at the zone-boundary point k = (0, 0.5, 0) (one valley), at the zone-boundary point k = (0, 0, 0.5) (one valley, 0.11 eV lower), at the zone-boundary point k = (0.5, 0, −0.5) (one valley, 0.19 eV lower) and further off at other points. Here k is in the reciprocal axes of the conventional cell. Valleys with a barrier of under 15 meV between them count as one. Where two bands cross, the interpolation can make the crossing look like a valley.", "The sums count the calculated bands' states within 1.2 eV of the band edges, with BoltzTraP2's limit on the Fermi function's argument (fd._FD_XMAX) set to 60. For the second set, our script finds the mean squared velocity at each energy in bins of 0.005 meV, on up to eight randomly shifted k-meshes.", "BoltzTraP2 interpolated the bands from 378 k-points that symmetry leaves distinct, and misses further points near the edges by about 2 meV. The crystal's lattice planes lie up to 10.0 Å apart, so each k-point near a band edge was put on a line of 12 across the zone, at right angles to those planes. As a check, the sums were repeated with lines of half as many, and with a Fourier series that is smoother from one line to the next, each time with other random shifts. That changes the given tables of Seebeck coefficients and conductivities by 3% or less, with a coefficient's size taken as at least 86 μV/K and at most 500.", "The highest power factor is sought among the dopings of 10¹⁷ to 10²¹ per cm³ that give the coefficient the carriers' own sign, and leave the Fermi level within 0.5 eV of the gap. At 600 and 900 K it is still rising at one of those limits."]}, "run_times": {"this_property": ["r²SCAN+SOC single point with band energies, 5 runs (34 atoms, 24 k-points): from 28 s (bands at 6 k-points) to 68 s (bands at 51 k-points) on 16 vCPUs (AMD EPYC), summing to 4.2 min.", "Gaussian-process model of a hybrid's correction to the bands, 3 runs: 1 to 2 s each on 4 vCPUs (AMD EPYC), summing to 4 s.", "HSE06+SOC single point with band energies, 5 runs (34 atoms, 12 k-points, bands at 6 k-points, light settings): 97 s to 2.0 min each on 32 vCPUs (AMD EPYC), summing to 8.7 min.", "r²SCAN+SOC single point with band energies, 5 runs (34 atoms, 24 k-points): from 64 s (bands at 54 k-points) to 3.4 min (bands at 55 k-points) on 16 vCPUs (Intel Xeon), summing to 9.0 min.", "BoltzTraP2, band interpolation and Boltzmann transport, 3 runs (34 atoms): from 40 s to 70 s (both of those: 29 bands, 378 irreducible k-points) on 4 vCPUs (AMD EPYC), summing to 2.6 min.", "BoltzTraP2, band interpolation and search for valleys (34 atoms, 29 bands, 112 irreducible k-points): 7 s on 4 vCPUs (AMD EPYC).", "Together these used 8.3 vCPU-hours."]}}